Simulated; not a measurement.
{"formula": "Fr2KPuBr6", "space_group": "Fm-3m", "property": "relaxed structure and formation energy", "method": {"name": "r²SCAN+U (U = 1 eV on Pu)", "program": "dft", "known_error": "On 18 oxides and halides of Np and Pu in our tests, each left out of the fit of its elements' energies, it missed measured formation enthalpies by 0.04 eV per atom on average, but, partly against estimated enthalpies, it put some halides 0.05 to 0.27 too low."}, "notes": ["DFT took every step of the relaxation. No distortion of lower symmetry was looked for, except any that an order of spins or orbitals brings, so the crystal may be unstable against one.", "The values with spin–orbit coupling rest on a further run, with no atom moved and the spins started along c. All the others leave it out.", "The hull is built from a list of measured and predicted phases of these elements, in the same method. Most of those were relaxed by a learned potential and then loosely by DFT, which in a few left the potential's cell as it was.", "The energies of the metals with a U, and of O₂, F₂ and Cl₂, each have a shift that is fitted to measured formation enthalpies.", "The density takes Pu's mass number as 244.", "Our list of phases has no other structure of this formula, so none was compared.", "Nearly all the compounds of Fr from which the hull is built are copies of like elements' compounds, so a missing competing phase is likelier than usual.", "The moments on plutonium are the spins alone, without the orbital moment, which opposes the spin and is usually as large or larger. The real moments on plutonium, and their order, may be quite different, or they may vanish. With five 5f electrons plutonium's real moment is about 1 μB at most, and with six it is zero, so a larger spin here doesn't mean a larger real moment.", "Francium and plutonium have no stable isotopes, so this crystal is radioactive.", "The formation energy isn't corrected for spin–orbit coupling.", "In our tests on NpO₂ and PuO₂, the gap in r²SCAN+U was 0.9 to 1.4 eV too narrow (against the measured gaps in McCleskey et al., J. Appl. Phys. 113, 013515, 2013).", "With spin–orbit coupling a gap in r²SCAN+U is usually too narrow, so it needn't be nearer the real one than the gap without.", "r²SCAN+U can choose the wrong magnetic order, or give one to a crystal that really has none."], "caution": "Some of these results are doubtful; see the notes after them.", "values": {"formation_energy_eV_per_atom": -2.027, "energy_above_hull_meV_per_atom": 0, "band_gap_eV": 2.03, "gap_is_direct": true, "least_direct_gap_eV": 2.03, "density_g_per_cm3": 4.69, "volume_Å3_per_atom": 42.79, "magnetic_order": "ferromagnetic", "kind_of_order_is_decided_in_this_method": false, "net_moment_μB_per_formula_unit": 5.0, "band_gap_with_spin_orbit_eV": 1.76, "dimensions_of_bonding": 3, "is_polar": false, "nearest_neighbours_Å": {"Pu–Br": 2.86, "K–Br": 3.12, "Fr–Br": 4.23}, "neighbours": {"Fr": "12 Br at 4.23 Å [FrBr₁₂ cuboctahedron]", "K": "6 Br at 3.12 Å [KBr₆ octahedron]", "Pu": "6 Br at 2.86 Å [PuBr₆ octahedron]", "Br": "1 Pu at 2.86 Å, 1 K at 3.12 Å and 4 Fr at 4.23 Å"}, "lowest_mixture_of_other_formulas": [{"formula": "Fr2PuBr5", "space_group": "Pnma", "share_of_atoms": 0.8, "formation_energy_eV_per_atom": -2.037, "structure_is_by_analogy": true}, {"formula": "KBr", "space_group": "Fm-3m", "share_of_atoms": 0.2, "formation_energy_eV_per_atom": -1.988, "structure_is_from": "the Materials Project"}], "energy_above_that_mixture_meV_per_atom": 0}, "structure": {"cell": {"a": 11.962}, "sites": [["Fr", "8c", 0.25, 0.25, 0.25], ["K", "4a", 0, 0, 0], ["Pu", "4b", 0.5, 0.5, 0.5], ["Br", "24e", 0.2607, 0, 0]], "relaxed_in": "r²SCAN+U (U = 1 eV on Pu)", "before_relaxation": {"source": "a guess, made by putting other elements into another crystal's structure, with its cell estimated from like compounds, by learned potentials and a fit to DFT's volumes", "space_group": "Fm-3m", "cell": {"a": 12.011}, "sites": [["Fr", "8c", 0.25, 0.25, 0.25], ["K", "4a", 0, 0, 0], ["Pu", "4b", 0.5, 0.5, 0.5], ["Br", "24e", 0.2603, 0, 0]]}}, "notes_on_the_results": {"notes": ["The formation energy is relative to bcc Fr (a calculated form, as the solid has never been made), bcc K, Pu's fitted energy and solid Br₂.", "The relaxed crystal is itself among the listed phases, one built by analogy with a form of Cs₂KCeBr₆.", "The magnetic order is undecided, since the lowest states are too close to rank with confidence. The spins lie 8.4 Å or more apart and hardly couple, so they would be paramagnetic at all but the lowest temperatures.", "An order of the f orbitals strains the crystal by up to 0.2%, which is averaged out in the structure that is given.", "Occupations of the f shells' natural orbitals, out of 1 for each spin, with U = 1 eV on Pu: Pu, majority 1.00 × 3, 0.99 × 2, 0.07 × 2 and minority 0.04 × 2, 0.03, 0.02 × 3, 0.00. These 5f orbitals are found without spin–orbit coupling, which would mix them, so the real states are combinations of them.", "The electrons with a U may settle in several states, and this is the lowest that a search found in this cell. The orbitals with a U have less symmetry than the starting structure, and the atoms were free to follow.", "The band gap is direct, at a point near k = (0.53, 0.53, 0.09). Both edges of the gap belong to the majority spin. The valence bands are as high at W, to within 0.01 eV. Here k is in the reciprocal axes of the conventional cell."]}, "run_times": {"relaxation_and_ground_state": ["r²SCAN+U single point, 13 runs (spin-polarised): from 18 s (10 atoms, 16 k-points, light settings) to 56 s (10 atoms, 3×3×3 k-mesh) on 4 vCPUs (Intel Xeon), summing to 7.7 min.", "r²SCAN+U single point (20 atoms, 16 k-points, spin-polarised, light settings): 15 s on 16 vCPUs (Intel Xeon).", "r²SCAN+U search for the lowest filling of the orbitals, 3 runs (10 atoms, 2×2×2 k-mesh, spin-polarised, light settings): 18 s to 4.6 min each on 4 vCPUs (Intel Xeon), summing to 7.8 min.", "r²SCAN+U relaxation, 3 runs (10 atoms, 3×3×3 k-mesh, spin-polarised): from 58 s (2 steps) to 2.3 min (6 steps) on 4 vCPUs (Intel Xeon), summing to 5.2 min.", "r²SCAN+U relaxation, 3 runs (spin-polarised, 2 steps): from 38 s (10 atoms, 5×5×5 k-mesh) to 1.9 min (20 atoms, 64 k-points) on 16 vCPUs (Intel Xeon), summing to 3.4 min.", "r²SCAN+U single point with band energies, 2 runs (10 atoms, 128 k-points, spin-polarised): 25 s (bands at 44 k-points) and 31 s (bands at 39 k-points) on 16 vCPUs (Intel Xeon).", "r²SCAN+U single point with band energies (10 atoms, 16 k-points, bands at 15 k-points, spin-polarised): 47 s on 4 vCPUs (Intel Xeon).", "r²SCAN+U+SOC single point with band energies, 2 runs (10 atoms, 16 k-points): 82 s (bands at 15 k-points) and 6.3 min (with a search for the band edges over many further k-points) on 16 vCPUs (Intel Xeon).", "Together these used 4.7 vCPU-hours."]}}